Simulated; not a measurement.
{"material": "Cmcm ScGe₂(010) on Fm-3m Co₂MnSi(110)", "family": "joints between two conductors", "design": {"substrate": "Co2MnSi", "film": "ScGe2", "fit": 1}, "method": "One abrupt interface between two stoichiometric slabs in vacuum, at 0 K, with the film strained to the substrate. Indices are on the axes of each space group's standard setting. Each crystal was relaxed beforehand in r²SCAN+rVV10 in VASP. The learned potential PET-MAD ranked its faces and endings, and with D3 chose the arrangement, and but for magnetic metals and some other magnets set the film's thinning and inner displacements and each slab's far face, which DFT holds as they are. r²SCAN+rVV10 in our DFT code (PAW, 480 eV, dipole correction) relaxed up to 6 Å on each side of the interface, and the same atoms of each slab alone, for up to three pairs of endings. The values are those of the pair with the highest work of separation less the cost of its two cuts, which is the potential's less what the bare slabs gain in DFT.", "check_against_measurements": {"summary": "The works were compared with published values for 30 pairs. The 6 pairs of solid elements, whose values rest on estimated surface energies, were 0.27 J/m² off (root mean square), but the 24 of a metal on a carbide, nitride or boride, mostly measured as liquid drops and then raised by 28% (the median by which the solid metals' calculated surface energies exceed their liquids' measured surface tensions), were 1.3 J/m² too high on average, and their differences hardly beat predicting none (1.15 against 1.26 J/m²). The work functions of 41 faces, nearly all of elements, were 0.31 eV off, and 0.11 eV too low on average. Works between other compounds, and the distance, are unchecked. About a fifth of the library was added after this comparison: most of its magnets, ordered alloys and semimetals, every crystal of over 24 atoms, and those with Pr, Nd or a noble gas.", "properties": {"work of separation": {"bar": "missed, with an error in a change of 1.18 J/m², against a bar of 0.45 and 1.44 for predicting no change", "least_change_taken_as_resolved": "1.45 J/m²"}, "contact potential": {"bar": "missed, with an error in a change of 0.41 eV, against a bar of 0.30 and 0.82 for predicting no change", "least_change_taken_as_resolved": "0.45 eV"}}}, "warnings": ["Nothing tests how far the two crystals would react in time, or whether this interface could be grown. Other faces, endings or oxygen contents can give very different values."], "substrate": {"formula": "Co2MnSi", "space_group": "Fm-3m", "lattice_lengths_A": [5.573, 5.573, 5.573], "face": "(110)", "cells_in_the_ending": 1, "outer_planes_before_relaxing": "Co₂MnSi, Co₂MnSi at 2.0 Å", "on_the_relaxed_bare_face": "each element's outermost atom lies at a depth of 0.0 Å for Mn, 0.1 Å for Co and 0.2 Å for Si", "bare_work_function_eV": 4.78}, "film": {"formula": "ScGe2", "space_group": "Cmcm", "lattice_lengths_A": [3.868, 14.955, 3.777], "face": "(010)", "cells_in_the_ending": 1, "outer_planes_before_relaxing": "Ge₂, Sc at 2.2 Å, Ge at 2.9 Å", "on_the_relaxed_bare_face": "each element's outermost atom lies at a depth of 0.0 Å for Ge and 2.4 Å for Sc", "note": "The lattice lengths are the unstrained crystal's, and the bare levels the strained film's.", "bare_work_function_eV": 5.15}, "fit": "3 cells of ScGe₂(010) on 2 of Co₂MnSi(110), with [100] along [1-10], in 43.9 Å² and 84 atoms; the film is strained by +1.9% and −1.6% in the plane and −0.1% along its normal", "values": {"work_of_separation_J_per_m2": 3.37, "shortest_distance_across_A": 2.41, "contact_potential_eV": 0.37}, "standard_errors": {}, "definitions": {"work_of_separation_J_per_m2": "The energy to part the interface into two relaxed slabs, with the film still strained.", "shortest_distance_across_A": "The shortest distance between an atom of the substrate and one of the film.", "contact_potential_eV": "The film's work function less the substrate's, on the bare faces that join."}, "search": ["the learned potential PET-MAD, with D3's dispersion, relaxed 32 placings of 2 pairs of endings, and has a work of separation of 3.09 J/m² for this one", "Co₂MnSi ends, before relaxing and in one cell of its face, in Co₂MnSi, Co₂MnSi at 2.0 Å", "ScGe₂ ends, before relaxing and in one cell of its face, in Ge₂, Sc at 2.2 Å, Ge at 2.9 Å", "the potential has no spin, and was given Ni in place of Co", "in the search, ferromagnetic Co₂MnSi kept its bulk's structure throughout"], "other_endings": ["in the same DFT with ScGe₂ ending in Sc, Ge at 0.7 Å, Ge at 2.4 Å, which ranks 0.79 J/m² behind: contact potential −1.90 eV and work of separation 2.59 J/m², with a bare work function of 2.88 eV for ScGe₂ and Sc–Co nearest across (its joined cell's furthest atom, of Ge, moved 0.72 Å)"], "bonding": "shortest distance across 2.41 Å (Ge–Co, the film's atom first); contacts within 1.17 times their covalent radii and 0.7 Å of both atoms' shortest: Ge–Co 18.2 per nm² at 2.41–2.74 Å, Ge–Mn 9.1 per nm² at 2.52–2.62 Å, Ge–Si 4.6 per nm² at 2.56–2.62 Å", "structure": {"cell_A": [[3.941, 0.0, 0.0], [0.0, 11.146, 0.0], [0.0, 0.0, 38.4]], "symbols": "Co Co Mn Si Co Co Mn Si Co Co Mn Si Co Co Mn Si Co Co Mn Si Co Co Mn Si Co Co Mn Si Co Co Mn Si Co Co Mn Si Co Co Mn Si Co Co Mn Si Co Co Mn Si Sc Ge Ge Sc Ge Ge Sc Ge Ge Sc Ge Ge Sc Ge Ge Sc Ge Ge Sc Ge Ge Sc Ge Ge Sc Ge Ge Sc Ge Ge Sc Ge Ge Sc Ge Ge", "substrate_atoms": 48, "positions_from_the_learned_potential_A": [[0.0, 4.18, 6.99], [0.0, 1.39, 6.99], [1.97, 2.79, 6.99], [1.97, 0.0, 6.99], [1.97, 1.39, 8.96], [1.97, 4.18, 8.96], [0.0, 0.0, 8.96], [0.0, 2.79, 8.96], [0.0, 4.18, 10.93], [0.0, 1.39, 10.93], [1.97, 2.79, 10.93], [1.97, 0.0, 10.93], [1.97, 1.39, 12.9], [1.97, 4.18, 12.9], [0.0, 0.0, 12.9], [0.0, 2.79, 12.9], [0.0, 4.18, 14.87], [0.0, 1.39, 14.87], [1.97, 2.79, 14.87], [1.97, 0.0, 14.87], [1.97, 1.39, 16.84], [1.97, 4.18, 16.84], [0.0, 0.0, 16.84], [0.0, 2.79, 16.84], [0.0, 9.75, 6.99], [0.0, 6.97, 6.99], [1.97, 8.36, 6.99], [1.97, 5.57, 6.99], [1.97, 6.97, 8.96], [1.97, 9.75, 8.96], [0.0, 5.57, 8.96], [0.0, 8.36, 8.96], [0.0, 9.75, 10.93], [0.0, 6.97, 10.93], [1.97, 8.36, 10.93], [1.97, 5.57, 10.93], [1.97, 6.97, 12.9], [1.97, 9.75, 12.9], [0.0, 5.57, 12.9], [0.0, 8.36, 12.9], [0.0, 9.75, 14.87], [0.0, 6.97, 14.87], [1.97, 8.36, 14.87], [1.97, 5.57, 14.87], [1.97, 6.97, 16.84], [1.97, 9.75, 16.84], [0.0, 5.57, 16.84], [0.0, 8.36, 16.84], [0.91, 0.74, 31.41], [2.88, 10.03, 31.24], [2.88, 0.74, 29.4], [0.91, 10.03, 28.62], [2.88, 10.03, 26.48], [0.92, 0.74, 26.44], [2.89, 0.74, 24.25], [0.92, 10.03, 23.58], [0.91, 0.75, 21.89], [2.85, 10.04, 21.18], [0.93, 10.06, 18.98], [2.93, 0.7, 18.94], [0.91, 4.46, 31.41], [2.88, 2.6, 31.24], [2.88, 4.46, 29.4], [0.91, 2.6, 28.62], [2.88, 2.6, 26.48], [0.92, 4.45, 26.44], [2.89, 4.46, 24.25], [0.92, 2.6, 23.58], [0.92, 4.45, 21.89], [2.92, 2.6, 21.12], [1.04, 2.57, 19.04], [2.97, 4.51, 18.95], [0.91, 8.17, 31.41], [2.88, 6.31, 31.24], [2.88, 8.17, 29.4], [0.91, 6.31, 28.62], [2.88, 6.31, 26.48], [0.92, 8.17, 26.44], [2.89, 8.17, 24.25], [0.92, 6.32, 23.58], [0.89, 8.18, 21.9], [2.86, 6.32, 21.19], [0.99, 6.27, 18.97], [2.85, 8.16, 19.02]], "relaxed_positions_A": [[0.0, 4.18, 6.99], [0.0, 1.39, 6.99], [1.97, 2.79, 6.99], [1.97, 0.0, 6.99], [1.97, 1.39, 8.96], [1.97, 4.18, 8.96], [0.0, 0.0, 8.96], [0.0, 2.79, 8.96], [0.0, 4.18, 10.93], [0.0, 1.39, 10.93], [1.97, 2.79, 10.93], [1.97, 0.0, 10.93], [1.97, 1.39, 12.91], [1.97, 4.18, 12.91], [-0.0, 0.0, 12.89], [-0.0, 2.79, 12.9], [-0.01, 4.21, 14.88], [-0.01, 1.36, 14.87], [1.96, 2.79, 14.88], [1.97, -0.0, 14.91], [1.97, 1.44, 16.92], [1.96, 4.13, 16.96], [0.02, 0.01, 16.91], [-0.04, 2.77, 16.67], [0.0, 9.75, 6.99], [0.0, 6.97, 6.99], [1.97, 8.36, 6.99], [1.97, 5.57, 6.99], [1.97, 6.97, 8.96], [1.97, 9.75, 8.96], [0.0, 5.57, 8.96], [0.0, 8.36, 8.96], [0.0, 9.75, 10.93], [0.0, 6.97, 10.93], [1.97, 8.36, 10.93], [1.97, 5.57, 10.93], [1.97, 6.96, 12.9], [1.97, 9.76, 12.9], [-0.0, 5.57, 12.89], [-0.0, 8.36, 12.89], [-0.0, 9.78, 14.87], [-0.01, 6.93, 14.87], [1.97, 8.36, 14.85], [1.96, 5.57, 14.92], [1.95, 7.04, 16.88], [1.95, 9.68, 16.89], [-0.01, 5.58, 16.92], [0.02, 8.35, 16.66], [1.02, 0.76, 31.51], [2.99, 10.05, 31.34], [2.99, 0.76, 29.5], [1.02, 10.04, 28.73], [2.99, 10.04, 26.58], [1.03, 0.75, 26.54], [3.0, 0.76, 24.35], [1.03, 10.05, 23.68], [1.03, 0.76, 22.01], [2.97, 10.04, 21.21], [0.98, 10.05, 19.08], [2.92, 0.78, 19.08], [1.02, 4.47, 31.51], [2.99, 2.62, 31.34], [2.99, 4.47, 29.5], [1.02, 2.61, 28.73], [2.99, 2.61, 26.58], [1.03, 4.47, 26.54], [3.0, 4.47, 24.35], [1.03, 2.62, 23.68], [1.06, 4.47, 22.01], [3.04, 2.62, 21.23], [1.11, 2.64, 19.02], [3.01, 4.46, 19.1], [1.02, 8.19, 31.51], [2.99, 6.33, 31.34], [2.99, 8.19, 29.5], [1.02, 6.33, 28.73], [2.99, 6.33, 26.58], [1.03, 8.18, 26.54], [3.0, 8.19, 24.35], [1.03, 6.33, 23.68], [1.01, 8.19, 22.0], [3.01, 6.34, 21.23], [1.11, 6.32, 19.07], [2.9, 8.2, 18.98]], "largest_force_eV_per_A": 0.058}, "run_times": ["structure search with the learned potential PET-MAD and D3 (84 atoms): 126 s on 16 vCPUs (AMD EPYC).", "r²SCAN+rVV10 relaxation of a slab in our DFT code, 5 runs (36 to 84 atoms): 69 to 2,323 s each on 16 vCPUs (AMD EPYC, Intel Xeon).", "r²SCAN+rVV10 single point of a slab in our DFT code, 2 runs (84 atoms): 289 to 383 s each on 60 vCPUs (AMD EPYC, Intel Xeon).", "r²SCAN+rVV10 single point of a slab in our DFT code, 3 runs (36 to 48 atoms): 61 to 141 s each on 16 vCPUs (AMD EPYC, Intel Xeon)."]}